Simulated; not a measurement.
{"formula": "MgVPt14", "space_group": "P4/mmm", "property": "magnetic ground state among collinear orders", "method": {"name": "r²SCAN", "program": "dft", "known_error": "On metals of V to Ni other than oxides and halides in our tests, it told rightly whether a magnet has a net moment or is an antiferromagnet in 82 of 96, made strong magnets' net moments 14% too large on average, and gave moments to 13 of 22 that have no magnetic order. Its competing phases and elements may have used any of our builds. Put on one zero, their energies agreed within 0.13 meV per atom in nine of ten, but about one magnetic run in fifty ended in another state."}, "notes": ["The moments are spins alone, and a site's is that within a sphere whose radius is about 0.4 of its atom's shortest bond.", "A label such as Pt4 counts that element's sites, in the structure's order.", "The values with spin–orbit coupling rest on a further run, with no atom moved and the spins started along c. All the others leave it out.", "Plain r²SCAN's moments in the antiferromagnetic metals that we tested were about right where the measured ones are large, but 1 to 2 μB too high where those are about 2 μB or less. Plain r²SCAN also gives moments, small or large, to many metals that have no magnetic order."], "caution": "Some of these results are doubtful; see the notes after them.", "values": {"magnetic_order": "antiferromagnetic", "kind_of_order_is_decided_in_this_method": false, "net_moment_μB_per_formula_unit": 0.0, "site_moments_μB": {"V": [1.1, -1.1], "Pt4": [0.05, -0.05]}, "with_spin_orbit": {"sizes_of_spin_moments_μB": {"V": 1.02}}, "without_it_on_the_same_k_points": {"sizes_of_spin_moments_μB": {"V": 0.98}}, "list_of_orders": [{"order": "the ground state's order (spins opposed in none of the V–V pairs at 5.52 Å and all at 7.92 Å)", "energy_meV_per_magnetic_atom": -6.2}, {"order": "parallel spins", "energy_meV_per_magnetic_atom": 0}, {"order": "spins opposed in half of the V–V pairs at 5.52 Å and none at 7.92 Å", "energy_meV_per_magnetic_atom": 13.3}, {"order": "spins opposed in all of the V–V pairs at 5.52 Å and all at 7.92 Å (0.7 μB on V)", "energy_meV_per_magnetic_atom": 14.7}]}, "structure": {"cell": {"a": 5.517, "c": 7.931}, "sites": [["Mg", "1a", 0, 0, 0], ["V", "1c", 0.5, 0.5, 0], ["Pt", "1b", 0, 0, 0.5], ["Pt", "1d", 0.5, 0.5, 0.5], ["Pt", "2e", 0, 0.5, 0.5], ["Pt", "2f", 0, 0.5, 0], ["Pt", "8r", 0.2525, 0.2525, 0.2427]], "relaxed_in": "r²SCAN", "starting_structure": "a calculated one from the Alexandria database"}, "ground_state": {"method": "r²SCAN", "program": "dft", "energy_above_hull_meV_per_atom": 28}, "notes_on_the_results": {"notes": ["By their coarse meshes of k-points, the list's energies can be several meV off.", "The magnetic order is undecided, since the lowest states are too close to rank with confidence. One of them has a net moment of 0.7 μB per formula unit, and the values are for another. Spins are parallel out to 7.80 Å, and opposed in all of the V–V pairs at 7.93 Å and in all at 9.66 Å. The spins form alternating (001) layers, 7.9 Å apart.", "This is the lowest state found from eight collinear starts. The list's distances and energies, per V, are from rougher runs with fewer k-points, on the structure relaxed from parallel spins. With the two compared states relaxed and with the full k-points, this state lies 3.9 meV per V below parallel spins. The list leaves out further states, from +14.8 up."]}}